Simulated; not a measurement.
{"formula": "K2LiUTe4", "space_group": "P2/m", "property": "altermagnetism and spin splitting", "method": {"name": "r²SCAN+rVV10", "program": "dft", "known_error": "Its classing of a given order agreed with a second analysis for all 137 antiferromagnets in our tests, so it is as sure as the calculated order and structure."}, "notes": ["The values leave out spin–orbit coupling.", "The remaining notes are on the crystal's structure and ground state.", "A partly filled 5f shell has several states in r²SCAN, and a calculation can end in one that is up to 0.1 eV per atom above the lowest, with another gap and another ranking of the magnetic orders.", "The moments on uranium are the spins alone, without the orbital moment, which opposes the spin and is usually as large or larger. The real moments on uranium, and their order, may be quite different, or they may vanish.", "r²SCAN+rVV10 can choose the wrong magnetic order, or give one to a crystal that really has none."], "caution": "The crystal's structure or ground state is in some doubt; see the notes after the results.", "values": {"is_altermagnet": false, "largest_spin_moment_within_a_sphere_μB": 1.71}, "structure": {"cell": {"a": 7.548, "b": 4.536, "c": 8.373, "beta": 107.77}, "sites": [["K", "1a", 0, 0, 0], ["K", "1e", 0.5, 0.5, 0], ["Li", "1f", 0, 0.5, 0.5], ["U", "1g", 0.5, 0, 0.5], ["Te", "2m", 0.2469, 0, 0.7028], ["Te", "2n", 0.2684, 0.5, 0.2956]], "relaxed_in": "r²SCAN+rVV10", "starting_structure": "a calculated one from the Alexandria database"}, "ground_state": {"method": "r²SCAN+rVV10", "program": "dft", "energy_above_hull_meV_per_atom": 75, "magnetic_order": "antiferromagnetic"}, "notes_on_the_results": {"notes": ["In the calculated order, spins are opposed in all of the U–U pairs at 4.54 Å. The real crystal's pattern can be another.", "It isn't an altermagnet, since a translation takes one spin's atoms to the other's, which makes the two spins' bands the same at every k-point. None of the orders that were searched is one.", "The remaining notes are on the crystal's structure and ground state.", "In r²SCAN+rVV10, a gap as narrow as this crystal's is often half the real one, or less."]}}